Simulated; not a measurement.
{"formula": "CuMgSbSe3", "space_group": "P2_1/m", "property": "orbital make-up of the electronic states", "method": {"name": "r²SCAN, with Löwdin's projections of the states", "program": "our DFT code", "known_error": "In our tests on 61 crystals, our DFT code and VASP agreed within 0.05 eV on a centre and 1 point on a share nine times in ten, but another choice of orbitals often changes a share by 10 to 60% of itself, and typically moves a centre by 0.1 eV, or by 0.3 for an early metal's d and 0.7 for a metal's p."}, "notes": ["Our DFT code projects the states on free atoms' orbitals, made orthogonal by Löwdin's method, and our own script averages over energy, so counts and shares are approximate.", "A shell's centre is the mean energy of the middle 80% of its filled states, over all its element's atoms, and its marks are the means around their 10% and 90% points. Its count includes its share of the bonds, so a formally empty shell has one too.", "Energies are from the Fermi level, and states are counted down to −12 eV, or −17 for Sb 5s, Sb 5p and Se 4p. A shell may have gaps between its marks, so its centre is a mean and needn't be a level. Weight in a distant band can pull a mark far out, and the centre too.", "Densities of states are of both spins, and are converged to about 5%, except beside narrow peaks and in dips. Those at the Fermi level are averaged over about 0.1 eV, so beside a steep edge they take in its tail.", "The rest of the states lies in shells that aren't named, such as most elements' outer s, or in no orbital, as between the atoms. Most metals' empty p shells aren't projected on, so their neighbours' counts and shares take in part of that weight.", "These states are calculated without spin–orbit coupling, which would split Sb 5p and Se 4p.", "The remaining notes are on the crystal's structure and ground state.", "r²SCAN puts Cu's and Ag's filled d levels too high, so such a compound's gap is typically 0.6 to 1.1 eV too narrow, and can close."], "structure": {"cell": {"a": 7.998, "b": 4.097, "c": 8.753, "beta": 103.02}, "sites": [["Cu", "2e", 0.0854, 0.25, 0.0108], ["Mg", "2e", 0.6835, 0.25, 0.6738], ["Sb", "2e", 0.19, 0.25, 0.6814], ["Se", "2e", 0.0966, 0.25, 0.3677], ["Se", "2e", 0.5836, 0.25, 0.3609], ["Se", "2e", 0.7593, 0.25, 0.9737]], "relaxed_in": "r²SCAN", "starting_structure": "a calculated one from the Alexandria database"}, "values": {"filled_shells": {"Cu 3d": {"electrons_per_atom": 9.7, "centre_eV": -2.75, "lower_mark_eV": -4.3, "upper_mark_eV": -1.7}, "Sb 5s": {"electrons_per_atom": 1.9, "centre_eV": -9.76, "lower_mark_eV": -13.5, "upper_mark_eV": -3.1}, "Sb 5p": {"electrons_per_atom": 2.5, "centre_eV": null, "lower_mark_eV": null, "upper_mark_eV": -2.7}, "Se 4p": {"electrons_per_atom": 4.8, "centre_eV": -3.92, "lower_mark_eV": -6.3, "upper_mark_eV": -1.9}}, "states_at_the_fermi_level_per_eV_per_atom": 0.19, "mean_states_per_eV_per_atom_in_ranges_from_the_fermi_level": {"−1.5 to 0 eV": 0.15, "−0.3 to 0 eV": 0.12, "0 to 0.3 eV": 0.21, "0 to 1.5 eV": 0.5}, "shares_at_the_fermi_level_percent": {"Se 4p": 36, "Sb 5p": 30, "Cu 3d": 24, "the rest": 10}, "states_at_the_fermi_level_per_eV_per_atom_of_its_element": {"Cu 3d": 0.27, "Sb 5s": 0.005, "Sb 5p": 0.33, "Se 4p": 0.13}}, "ground_state": {"method": "r²SCAN", "program": "our DFT code", "energy_above_hull_meV_per_atom": 105, "magnetic_order": "none"}, "notes_on_the_results": {"notes": ["Part of Sb 5p lies far down, among the s bands, which pull its lower mark down to −11.8 eV, and can pull its centre too, which comes out at −5.35 eV, so neither is given as a value.", "Within 1.5 eV of the Fermi level the density of states, per eV and atom and averaged over about 0.1 eV, is highest (0.75) at +0.80 eV. Within 1.5 eV of the Fermi level it is lowest (0.074) at −0.40 eV."]}, "run_times": {"this_property": ["Our DFT code, r²SCAN single point with density of states (12 atoms, 180 k-points, 1,152-point k-mesh for the density of states): 49 s on 16 vCPUs (AMD EPYC)."]}}